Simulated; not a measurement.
{"formula": "YCuZn", "space_group": "Pnma", "property": "relaxed structure and formation energy", "method": {"name": "r²SCAN", "program": "dft", "known_error": "On alloys and other crystals with few anions or none in our tests, it missed measured formation enthalpies by 0.05 eV per atom and volumes by 1.5% on average. Its competing phases and elements may have used any of our builds. Put on one zero, their energies agreed within 0.13 meV per atom in nine of ten, but about one magnetic run in fifty ended in another state."}, "notes": ["A learned potential took the relaxation's first steps, and DFT finished it. No distortion of lower symmetry was looked for, except any that an order of spins or orbitals brings, so the crystal may be unstable against one.", "The hull is built from a list of measured and predicted phases of these elements, in the same method. Most of those were relaxed by a learned potential and then loosely by DFT, which in a few left the potential's cell as it was.", "In our tests the cohesive energies of 22 transition metals missed by 0.4 eV per atom on average, and a compound carries its elements' errors in proportion.", "The states at the Fermi level are averaged over about 0.1 eV.", "The formation energy is relative to hcp Y (ferromagnetic in r²SCAN, unlike the real metal; the moments lower that metal by about 40 meV per Y atom), fcc Cu and hcp Zn."], "structure": {"cell": {"a": 6.977, "b": 4.375, "c": 7.288}, "sites": [["Y", "4c", 0.012, 0.25, 0.2032], ["Cu", "4c", 0.2978, 0.25, 0.9129], ["Zn", "4c", 0.1855, 0.25, 0.5822]], "relaxed_in": "r²SCAN", "before_relaxation": {"source": "a calculated one from the Alexandria database", "space_group": "Pnma", "cell": {"a": 7.012, "b": 4.41, "c": 7.389}, "sites": [["Y", "4c", 0.012, 0.25, 0.2029], ["Cu", "4c", 0.2948, 0.25, 0.9119], ["Zn", "4c", 0.1863, 0.25, 0.5815]]}}, "values": {"formation_energy_eV_per_atom": -0.347, "energy_above_hull_meV_per_atom": 1, "cohesive_energy_eV_per_atom": 3.51, "band_gap_eV": 0.0, "states_at_fermi_level_per_eV_per_atom": 0.63, "unenhanced_sommerfeld_coefficient_mJ_per_K2_per_mol_of_atoms": 1.49, "density_g_per_cm3": 6.5, "volume_Å3_per_atom": 18.54, "magnetic_order": "none", "dimensions_of_bonding": 3, "is_polar": false, "nearest_neighbours_Å": {"Cu–Zn": 2.51, "Y–Cu": 2.91}, "neighbours": {"Y": "6 Cu at 2.91 to 3.19 Å, 6 Zn (3 at 3.02, 1 at 3.08 and 2 at 3.16 Å) and 4 Y (2 at 3.55 and 2 at 3.69 Å)", "Cu": "4 Zn (2 at 2.51, 1 at 2.53 and 1 at 2.71 Å) and 6 Y at 2.91 to 3.19 Å", "Zn": "4 Cu (2 at 2.51, 1 at 2.53 and 1 at 2.71 Å) and 6 Y (3 at 3.02, 1 at 3.08 and 2 at 3.16 Å)"}, "shortest_distances_of_other_pairs_Å": {"Zn–Zn": 3.59, "Cu–Cu": 3.79}, "lowest_mixture_of_other_formulas": [{"formula": "YCu2", "space_group": "Imma", "share_of_atoms": 0.5, "formation_energy_eV_per_atom": -0.244, "structure_is_from": "the Materials Project"}, {"formula": "YZn2", "space_group": "Imma", "share_of_atoms": 0.5, "formation_energy_eV_per_atom": -0.453, "structure_is_by_analogy": true}], "energy_above_that_mixture_meV_per_atom": 1}, "notes_on_the_results": {"notes": ["Another structure of this formula, one built by analogy with a form of YMgCu, in space group P-62m, lies 8 meV per atom above the crystal.", "No lower state came from starting with parallel or opposed spins."]}, "run_times": {"relaxation_and_ground_state": ["The learned potential PET-MAD, first guess at the structure, which DFT may not use (12 atoms): 17 s on 4 vCPUs (AMD EPYC).", "r²SCAN single point, 8 runs (12 atoms): from 14 s (144 k-points, light settings) to 45 s (144 k-points, spin-polarised, light settings) on 4 vCPUs (Intel Xeon), summing to 3.9 min.", "r²SCAN single point, 4 runs: from 14 s (12 atoms, 144 k-points, spin-polarised, light settings) to 44 s (24 atoms, 80 k-points, spin-polarised, light settings) on 16 vCPUs (Intel Xeon), summing to 1.9 min.", "r²SCAN relaxation (12 atoms, 200 k-points, 6 steps): 12 s on 16 vCPUs (Intel Xeon).", "r²SCAN single point with band energies (12 atoms, 192 k-points, bands at 198 k-points): 17 s on 16 vCPUs (Intel Xeon).", "Together these used 56 vCPU-minutes."]}}